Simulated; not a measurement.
{"formula": "Nb9O21(PO4)", "space_group": "I-4", "property": "band gap under pressure", "method": {"name": "r²SCAN, from cells of slightly less and more volume with the shape and atoms relaxed, at 0 K", "program": "dft", "known_error": "In our tests of r²SCAN on nine mostly stiff crystals without moments, the gap's dE/d ln V was on average 1.0 eV from the measured one and its dE/dP 7 meV per GPa, though a soft crystal's error per GPa can be many times that."}, "notes": ["The remaining notes are on the crystal's structure and ground state.", "The gap in r²SCAN is typically 20 to 30% too narrow, by our tests."], "caution": "Some of these results are doubtful; see the notes after them.", "structure": {"cell": {"a": 15.671, "c": 3.823}, "sites": [["Nb", "2a", 0, 0, 0], ["Nb", "8g", 0.1093, 0.2181, -0.0068], ["Nb", "8g", 0.1131, 0.6709, -0.0036], ["P", "2c", 0, 0.5, 0.25], ["O", "2b", 0, 0, 0.5], ["O", "8g", 0.0106, 0.7198, -0.0097], ["O", "8g", 0.0508, 0.4352, 0.469], ["O", "8g", 0.053, 0.116, -0.0023], ["O", "8g", 0.1128, 0.252, 0.4912], ["O", "8g", 0.1554, 0.3553, -0.0095], ["O", "8g", 0.1753, 0.7799, 0.0175]], "relaxed_in": "r²SCAN", "starting_structure": "a measured one from the Crystallography Open Database"}, "values": {"gap_slope_with_pressure_meV_per_GPa": null, "gap_slope_with_log_volume_eV": null, "least_direct_gap_slope_with_log_volume_eV": null, "hydrostatic_bulk_modulus_GPa": 170}, "ground_state": {"method": "r²SCAN", "program": "dft", "energy_above_hull_meV_per_atom": 0, "band_gap_eV": 2.7, "magnetic_order": "none"}, "notes_on_the_results": {"notes": ["With 2% less and more volume (steps of 0.02 in ln V), and the shape and atoms relaxed, the pressure changes by +3.53 and −3.27 GPa, which is a bulk modulus of 170 GPa. Each 1% of volume changes a by 0.38% and c by 0.24%.", "The r²SCAN gap changes by +58 meV when squeezed and by −47 meV when stretched. Those make no single slope. The squeezed side alone gives a dE/d ln V of −2.92 eV and the stretched side −2.36, and neither counts as a result.", "The least direct gap changes by +68 meV when squeezed and by −46 meV when stretched. Those make no single slope. The squeezed side alone gives a dE/d ln V of −3.40 eV and the stretched side −2.31, and neither counts as a result.", "Its elastic constants didn't settle whether the structure is mechanically stable, and these results are for it with its symmetry kept."]}, "run_times": {"this_property": ["r²SCAN relaxation in a fixed cell, 5 runs (35 atoms, 80 k-points): from 44 s (5 steps) to 74 s (8 steps) on 16 vCPUs (AMD EPYC), summing to 5.2 min.", "r²SCAN single point with band energies, 3 runs (35 atoms, 24 k-points, bands at 18 k-points): 13 to 19 s each on 16 vCPUs (AMD EPYC), summing to 49 s.", "Together these used 95 vCPU-minutes."]}}